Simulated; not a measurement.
{"step": "CH2NH2* → CH2* + NH2*", "face": "W(110)", "about": "Part of a network of reactions for the thermal atomic layer deposition of W on itself. The slab was cut from the crystal at rev-vdW-DF2's lattice (a = 3.172 Å), and is 6.7 Å thick, with its lowest 50% of atoms held. In rev-vdW-DF2's tests of this slab with Cl, CO and an adatom, a finer k-mesh than the energies' moved an energy of adsorption by up to 0.04 eV (2.1%), a wider cell (where the site was the same) by 0.010 eV (0.5%), and more held layers by 0.02 eV (0.8%), where the percentages are of those energies' mean size.", "method": "Plane-wave PAW DFT in our DFT code. rev-vdW-DF2 made the structures and vibrations, from starts that learned potentials proposed, and r²SCAN+rVV10, optB88-vdW and RPBE are single points on those structures. optB88-vdW is close kin to rev-vdW-DF2, so their agreement shows little, and RPBE has no dispersion, so it binds large fragments too weakly. A star marks what is adsorbed. Each fragment is alone in its cell on a clean face, where a film that grows is crowded and rough. Energies are electronic, with no zero-point energy unless they say so. The slab is W64, with its lowest 32 atoms held, in a cell of 1.14 nm² by 22.5 Å, with a dipole correction. Its k-mesh is 3×3 for structures and 3×3 for energies, which are extrapolated from a Gaussian smearing of 0.2 eV. Each energy had a search for lower electronic states. rev-vdW-DF2's also tested for a magnet, and the other methods have spin only where it found one. Wavenumbers are with the slab held still, so by the reduced mass the stretch of a bond to one of its atoms is too low, by up to about half where that atom is much the lighter. Reactants and products are each at their lowest found, and apart, from runs that aren't among those timed here. Atoms count as bonded within 1.22 times the sum of their covalent radii plus 0.1 Å, and hollows of different stacking aren't told apart.", "search": "The learned potential PET-MAD began 18 scans and 40 guesses with the bonds half made, and refined the lowest, which it also tried at 24 other places. Another learned potential climbed from 32 copies of the lowest tops. DFT tried 2 of the lowest paths, and a lower one may exist. Moves between sites and conformers are taken to be faster than the step. One calculator jumped between all these structures, which is the likely cause of any warning on its trajectory's energy.", "known_errors": ["Against 15 barriers of small molecules on Ru, Rh, Ir and NiAl, derived from measurements (three are those of functionals that match molecular beams, one of them RPBE), the mean absolute error was 0.41 eV (46% of the mean size) in rev-vdW-DF2, 0.50 (55%) in r²SCAN+rVV10, 0.35 (39%) in optB88-vdW and 0.16 (18%) in RPBE. On average rev-vdW-DF2 put the 7 from the gas 0.56 eV (77%) too low, the 5 splittings on the surface 0.29 eV (31%) too low and the 3 recombinations 0.28 eV (22%) too high. In rev-vdW-DF2, 29 differences between them of over 0.2 eV (0.87 on average) were 58% off, and 86% had the right sign. So rev-vdW-DF2 missed our pass mark (0.2 eV and 25%, with differences under 50% off and 85% right in sign). RPBE met it. Trends between faces are barely tested. No measured case had a halogen, a precursor or a large ligand, or was on Mo or a silicide.", "A random 162 steps were searched again on PET-MAD alone, about three times as hard and from another seed. In rev-vdW-DF2 its top was over 0.1 eV lower (about 14% of a typical barrier) in 24, and that much higher in 11. Only 10 of the lower ones were converged saddles that lead to the products, and those were at most 0.5 eV lower.", "As a test of the program alone, VASP made r²SCAN+rVV10 single points on the same structures for 1099 steps of smaller fragments without spin. Its barriers differed from our DFT code's by a mean 0.004 eV (0.6% of their mean size), and by at most 0.03."], "outcome": "The top is a saddle that was converged on DFT's forces, with a negative curvature along its mode. DFT relaxations from its two sides gave the structures before and after it. Those could stop at 0.05 eV/Å, so either may be a shelf and no true minimum.", "top_above_the_reactants_eV": {"rev-vdW-DF2": 0.77, "r²SCAN+rVV10": 0.78, "optB88-vdW": 0.77, "RPBE": 0.77, "range": "0.01 eV, 1% of their mean size (0.01 eV without RPBE)"}, "reaction_energy_eV": {"rev-vdW-DF2": -1.07, "r²SCAN+rVV10": -1.18, "optB88-vdW": -1.06, "RPBE": -1.01, "range": "0.17 eV, 16% of their mean size (0.12 eV without RPBE)", "signs": "agree"}, "rates": {"about": "By transition-state theory, at kT/h over the highest in free energy of the top and the two sides, with no tunnelling, diffusion or count of equivalent paths. Where two fragments meet, a constant is per site, and is to be multiplied by both coverages. The adsorbate's atoms vibrate harmonically on a rigid slab, with imaginary modes and those under 50 cm⁻¹ raised to that, which understates the entropy of what is loosely bound.", "°C": [200, 300, 400], "forward": {"rev-vdW-DF2_zero_point_change_to_the_top_eV": -0.13, "rev-vdW-DF2_prefactor_over_the_top_at_300_°C_per_s": "1.2e+13", "log10_rate_constant_per_s": {"rev-vdW-DF2": [6.2, 7.5, 8.4], "r²SCAN+rVV10": [6.0, 7.3, 8.3], "optB88-vdW": [6.2, 7.5, 8.4], "RPBE": [6.2, 7.5, 8.4], "range": [0.2, 0.2, 0.1], "range_without_RPBE": [0.2, 0.2, 0.1]}}, "backward": {"rev-vdW-DF2_zero_point_change_to_the_top_eV": -0.01, "rev-vdW-DF2_prefactor_over_the_top_at_300_°C_per_s": "1.1e+13", "log10_rate_constant_per_s": {"rev-vdW-DF2": [-6.6, -3.1, -0.7], "r²SCAN+rVV10": [-7.9, -4.2, -1.6], "optB88-vdW": [-6.4, -3.0, -0.6], "RPBE": [-5.9, -2.5, -0.2], "range": [2.0, 1.7, 1.4], "range_without_RPBE": [1.5, 1.2, 1.0]}}}, "in_rev-vdW-DF2": {"apart": {"CH2NH2*": "C to 2 W; N to 1 W", "CH2*": "C to 3 W; H to 1 W", "NH2*": "N to 2 W"}, "along_the_path": {"before": {"eV_against_the_top_on_the_structures_mesh": -0.78, "parting_C1–N4_Å": 1.5, "bonded": "C to 2 W; N to 1 W"}, "top": {"eV_against_the_top_on_the_structures_mesh": 0.0, "parting_C1–N4_Å": 2.08, "bonded": "C to 3 W; H to 1 W; N to 1 W"}, "after": {"eV_against_the_top_on_the_structures_mesh": -1.65, "parting_C1–N4_Å": 3.09, "bonded": "C to 3 W; H to 1 W; N to 2 W"}}, "at_the_top": {"bonds_to_the_slab_Å": {"C1–W(s)": [2.16, 2.29, 2.54], "H3–W(s)": [2.12], "N4–W(s)": [2.07]}, "own_bonds_Å": {"C1–H2": 1.1, "C1–H3": 1.14, "N4–H5": 1.02, "N4–H6": 1.03}, "bader_charge_e": -0.77, "bader_charges_e": {"C1": -0.58, "H2": 0.09, "H3": 0.02, "N4": -1.04, "H5": 0.37, "H6": 0.37}, "work_function_eV": {"clean": 5.02, "with_it": 4.29}, "d_band_centre_of_the_bonded_atoms_when_clean_eV": 0.0, "largest_move_of_a_slab_atom_Å": 0.17, "wavenumbers_cm-1": "424i 146 181 284 404 450 498 549 620 673 734 885 1305 1481 2601 2956 3346 3455", "structure_Å": "C1 0.00 0.00 1.67; H2 0.68 -0.27 2.50; H3 -1.05 -0.15 2.08; N4 0.00 2.01 2.21; H5 -0.90 2.04 2.69; H6 0.76 2.23 2.86; W(s) -1.51 -0.55 0.04; W(s) 1.26 -0.60 0.03; W(s) 0.33 2.02 0.16"}}, "run_times": ["a search for a fragment's poses with the learned potential PET-MAD (70 atoms): 121 s on 16 vCPUs (AMD EPYC).", "a search for a step's saddles with the learned potential PET-MAD (70 atoms): 687 s on 16 vCPUs (AMD EPYC).", "rev-vdW-DF2 search for a saddle and its ends in our DFT code, with the learned potential PET-MAD choosing the steps (70 atoms): 1,827 s on 16 vCPUs (AMD EPYC).", "rev-vdW-DF2 relaxation of a slab in our DFT code (64 atoms): 78 s on 16 vCPUs (Intel Xeon).", "rev-vdW-DF2 single point on a slab in our DFT code, with a search for lower electronic states, 3 runs (64 to 70 atoms): 35 to 337 s each on 16 vCPUs (AMD EPYC).", "r²SCAN+rVV10 single point on a slab in our DFT code, with a search for lower electronic states, 2 runs (64 to 70 atoms): 164 to 196 s each on 16 vCPUs (AMD EPYC, Intel Xeon).", "optB88-vdW single point on a slab in our DFT code, with a search for lower electronic states, 2 runs (64 to 70 atoms): 48 to 75 s each on 16 vCPUs (AMD EPYC).", "RPBE single point on a slab in our DFT code, with a search for lower electronic states, 2 runs (64 to 70 atoms): 36 to 44 s each on 16 vCPUs (AMD EPYC).", "searches for saddles and their ends with a learned potential, and not DFT (70 atoms): 6 s on one shared H100.", "rev-vdW-DF2 force constants of an adsorbate by finite differences in our DFT code (70 atoms): 845 s on 16 vCPUs (AMD EPYC)."]}